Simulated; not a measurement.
{"formula": "AlSb", "space_group": "P6_3mc", "property": "point defect", "of": {"defect": "Mg on Al's site"}, "method": {"name": "r²SCAN+rVV10 supercell at one k-point, searched from several starting structures in PBEsol, corrected for its size, and set against HSE06's band edges", "program": "VASP 6.6.1, with our DFT code for the band edges and the permittivity, and pydefect 0.10.1 for the correction", "known_error": "Twenty-four acceptors' levels were 0.26 eV from measured ones on average, and mostly too deep; formation energies were 0.5 eV off for Schottky and Frenkel pairs, nearly all in halides, and a like calculation of neutral oxygen vacancies was 0.8 eV off."}, "notes": ["Charges from +1 to −1 were calculated, in a supercell of 48 atoms whose images lie 11.2 Å apart. There, at one mean-value k-point, away from Γ, VASP relaxed eight defect structures with PBEsol, and then, with r²SCAN+rVV10, the best at each charge that the defect held. A relaxation stops, often at its first step in the second functional, once it is predicted to gain under 4 meV more in the first or 8 meV in the second, and that gain is counted. One that runs out of steps may have up to 50 meV left. The size correction (after Kumagai and Oba) uses a static permittivity of 11.1 to 11.7 by axis.", "Only the nearest neighbours are listed, so longer bonds may be left out.", "The remaining notes are on the crystal's structure and ground state.", "The gap in r²SCAN+rVV10 is typically 20 to 30% too narrow, by our tests.", "With spin–orbit coupling a gap in r²SCAN+rVV10 is usually too narrow, so it needn't be nearer the real one than the gap without."], "values": {"host_band_gap_eV": 1.64, "stable_charges": [0, -1], "transition_levels": [{"charges": "0/-1", "above_valence_band_eV": 0.05, "below_conduction_band_eV": 1.59, "kind": "shallow acceptor"}], "formation_energy_with_fermi_level_at_valence_band_top_eV": {"0": 0.88, "-1": 0.94}, "formation_energy_with_fermi_level_in_mid_gap_eV": 0.12, "growth_for_these_energies": {"favours_the_defect": "most", "chemical_potentials_from_elements_at_0_K_eV": {"Mg": -0.82, "Al": -0.46}, "in_equilibrium_with": ["elemental Sb", "solid Mg₃Sb₂ from the Materials Project"]}}, "structure": {"cell": {"a": 4.339, "c": 7.156}, "sites": [["Al", "2b", "1/3", "2/3", 0], ["Sb", "2b", "1/3", "2/3", 0.3736]], "relaxed_in": "r²SCAN+rVV10", "starting_structure": "a calculated one from the Materials Project"}, "ground_state": {"method": "r²SCAN+rVV10", "program": "our DFT code", "energy_above_hull_meV_per_atom": 7, "magnetic_order": "none"}, "notes_on_the_results": {"notes": ["Aligned by the mean electrostatic potential, HSE06's valence-band top lies 0.20 eV below r²SCAN+rVV10's, and its conduction-band bottom 0.05 eV above r²SCAN+rVV10's, whose gap is 1.39 eV with the supercell's settings. These values leave out spin–orbit coupling, which narrows the ground state's gap by 0.22 eV. Unless it is said below, a deep level stays put while those edges move, so its depth changes by that edge's shift.", "The level (0/−1) is shallow: no deeper state of its hole was found by a search that began in PBEsol, and a hydrogen-like model with a calculated band mass of 0.5 free-electron masses binds it by roughly 0.054 eV.", "At a charge of −1, it has 4 Sb at 2.75 Å, where Al had 4 Sb at 2.67 Å.", "With the Fermi level less than 0.70 eV below the conduction-band bottom its energy is below zero, so it would form until it had pushed the Fermi level back.", "The remaining notes are on the crystal's structure and ground state.", "The crystal lies 7 meV per atom above another structure of this formula, a measured one (COD 9008832) in space group F-43m."]}, "run_times": {"this_property": ["Our DFT code, r²SCAN single point, 2 runs (4 atoms): 5 s (108 k-points) and 6 s (486 k-points) on 4 vCPUs (AMD EPYC).", "Our DFT code, r²SCAN single point with band energies, 3 runs (4 atoms): from 5 s (108 k-points, bands at 23 k-points) to 9 s (196 k-points, bands at 4 k-points) on 4 vCPUs, summing to 22 s.", "Our DFT code, HSE06 single point with band energies (4 atoms, 144 k-points, bands at 1 k-point): 10 s on 16 vCPUs (AMD EPYC).", "Our DFT code, r²SCAN DFPT Γ-point phonons, permittivity and Born charges with their ground state (4 atoms, 245 k-points, 600-point k-mesh for the density and further k-points of its own for the field's response): 1.9 min on 4 vCPUs (Intel Xeon).", "pydefect, finite-size charge corrections, 7 runs: 2 to 3 s each on 4 vCPUs (AMD EPYC), summing to 17 s.", "Its runs, timed or not, include those on the perfect crystal, and any on an element, but not those behind its hull of competing phases."]}}